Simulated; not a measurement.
{"formula": "Na3ReCl7", "space_group": "Cm", "property": "magnetic ground state among collinear orders", "method": {"name": "r²SCAN+rVV10", "program": "dft", "known_error": "On insulators without a U in our tests, it told rightly whether a magnet has a net moment or is an antiferromagnet in 124 of 135, missed measured ordered moments by 0.4 μB on average, and gave an order to 9 of 22 that really have none. Its competing phases and elements may have used any of our builds. Put on one zero, their energies agreed within 0.13 meV per atom in nine of ten, but about one magnetic run in fifty ended in another state."}, "notes": ["The moments are spins alone, and a site's is that within a sphere whose radius is about 0.4 of its atom's shortest bond. That holds only a third to three quarters of a 4d or 5d ion's spin.", "A label such as Cl2 counts that element's sites, in the structure's order.", "The values with spin–orbit coupling rest on a further run, with no atom moved and the spins started along c. All the others leave it out.", "Without a U, the gap in r²SCAN+rVV10 of a compound with moments on an open d shell can be several times too narrow.", "With spin–orbit coupling a gap in r²SCAN+rVV10 is usually too narrow, so it needn't be nearer the real one than the gap without.", "The magnetic orders were compared without spin–orbit coupling, which is strong on Re, and can change which is lowest."], "caution": "Some of these results are doubtful; see the notes after them.", "structure": {"cell": {"a": 10.729, "b": 8.537, "c": 6.608, "beta": 94.6}, "sites": [["Na", "2a", 0, 0, 0], ["Na", "4b", 0.1732, 0.2677, 0.4726], ["Re", "2a", 0.6595, 0, 0.9709], ["Cl", "2a", 0.0753, 0, 0.3883], ["Cl", "2a", 0.5344, 0, 0.2478], ["Cl", "2a", 0.7939, 0, 0.6953], ["Cl", "4b", 0.0332, 0.3041, 0.8037], ["Cl", "4b", 0.29, 0.3037, 0.1233]], "relaxed_in": "r²SCAN+rVV10", "starting_structure": "a calculated one from the Alexandria database"}, "values": {"magnetic_order": "antiferromagnetic", "kind_of_order_is_decided_in_this_method": true, "net_moment_μB_per_formula_unit": 0.0, "site_moments_μB": {"Re": [1.82, -1.82], "Cl2": [0.06, -0.06], "Cl4": [0.05, -0.05], "Cl5": [0.06, -0.06]}, "with_spin_orbit": {"sizes_of_spin_moments_μB": {"Re": 1.78}}, "without_it_on_the_same_k_points": {"sizes_of_spin_moments_μB": {"Re": 1.82}}, "list_of_orders": [{"order": "the ground state's order (spins opposed in all of the Re–Re pairs at 6.61 Å and all at 6.86 Å)", "energy_meV_per_magnetic_atom": -4.5}, {"order": "spins opposed in all of the Re–Re pairs at 6.61 Å and half at 6.86 Å", "energy_meV_per_magnetic_atom": -3.2}, {"order": "spins opposed in none of the Re–Re pairs at 6.61 Å and all at 6.86 Å", "energy_meV_per_magnetic_atom": -2.7}, {"order": "spins opposed in all of the Re–Re pairs at 6.61 Å and none at 6.86 Å", "energy_meV_per_magnetic_atom": -1.8}, {"order": "parallel spins", "energy_meV_per_magnetic_atom": 0}]}, "ground_state": {"method": "r²SCAN+rVV10", "program": "dft", "energy_above_hull_meV_per_atom": 79}, "notes_on_the_results": {"notes": ["By their coarse meshes of k-points, the list's energies can be several meV off.", "Spins are opposed in all of the Re–Re pairs at 6.61 Å and in all at 6.86 Å. With its spins parallel, the net moment is 3.00 μB per formula unit, which counts the spin outside the spheres too.", "This is the lowest state found from seven collinear starts. The list's distances and energies, per Re, are from rougher runs with fewer k-points, on the structure relaxed from parallel spins. With the full k-points, and relaxed only where that promised a gain, this state lies 4.5 meV per Re below parallel spins. Relaxing this order promised next to no gain, so its structure is the one to which the parallel start relaxed. The list leaves out further states, from −1.5 up."]}}